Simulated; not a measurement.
{"formula": "Cs11LiMn4O16", "space_group": "I-42m", "property": "magnetic ground state among collinear orders", "method": {"name": "r²SCAN+U (U = 1.7 eV on Mn)", "program": "dft", "known_error": "On oxides and halides with a U in our tests, it told rightly whether a magnet has a net moment or is an antiferromagnet in 158 of 184, missed measured ordered moments by 0.3 μB on average, and gave an order to 10 of 11 that really have none. Its competing phases and elements may have used any of our builds. Put on one zero, their energies agreed within 0.13 meV per atom in nine of ten, but about one magnetic run in fifty ended in another state."}, "notes": ["The moments are spins alone, and a site's is that within a sphere whose radius is about 0.4 of its atom's shortest bond.", "In our tests on oxides, the gap in r²SCAN with a U missed measured ones by 0.5 eV on average, and was about as often too wide as too narrow."], "caution": "Some of these results are doubtful; see the notes after them.", "values": {"magnetic_order": "antiferromagnetic", "kind_of_order_is_decided_in_this_method": false, "net_moment_μB_per_formula_unit": 0.0, "site_moments_μB": {"Mn": [1.55, -1.55]}, "list_of_orders": [{"order": "the ground state's order (spins opposed in all of the Mn–Mn pairs at 5.78 Å, all at 5.89 Å, half at 6.18 Å and half at 6.71 Å)", "energy_meV_per_magnetic_atom": -0.5}, {"order": "spins opposed in none of the Mn–Mn pairs at 5.78 Å, all at 5.89 Å, none at 6.18 Å and half at 6.71 Å", "energy_meV_per_magnetic_atom": -0.5}, {"order": "spins opposed in all of the Mn–Mn pairs at 5.78 Å, half at 5.89 Å, half at 6.18 Å and half at 6.71 Å", "energy_meV_per_magnetic_atom": -0.2}, {"order": "spins opposed in half of the Mn–Mn pairs at 5.78 Å, half at 5.89 Å, half at 6.18 Å and half at 6.71 Å", "energy_meV_per_magnetic_atom": -0.2}, {"order": "parallel spins", "energy_meV_per_magnetic_atom": 0}]}, "structure": {"cell": {"a": 8.332, "c": 19.775}, "sites": [["Cs", "2a", 0, 0, 0], ["Cs", "4c", 0, 0.5, 0], ["Cs", "4d", 0, 0.5, 0.25], ["Cs", "4e", 0, 0, 0.2064], ["Cs", "8i", 0.1862, 0.1862, 0.3796], ["Li", "2b", 0, 0, 0.5], ["Mn", "8i", 0.2454, 0.2454, 0.6171], ["O", "8i", 0.1518, 0.1518, 0.5506], ["O", "8i", 0.1725, 0.1725, 0.6911], ["O", "16j", 0.0541, 0.2863, 0.1155]], "relaxed_in": "r²SCAN+U (U = 1.7 eV on Mn)", "starting_structure": "a guess, made by putting other elements into another crystal's structure, and relaxing or resizing it with learned potentials"}, "ground_state": {"method": "r²SCAN+U", "program": "dft", "energy_above_hull_meV_per_atom": 5}, "notes_on_the_results": {"notes": ["By their coarse meshes of k-points, the list's energies can be several meV off.", "The lowest orders that were compared lie within 1 meV per magnetic atom of each other, so in this method the crystal would order only below about 10 K, if at all, unless other pairs of spins couple more strongly.", "The magnetic order is undecided, since the lowest states are too close to rank with confidence. One of them has a net moment of 4.0 μB per formula unit, and the values are for another. Spins are opposed in all of the Mn–Mn pairs at 5.78 Å and in all at 5.89 Å. The spins form (101) layers 1.8 to 2.1 Å apart, two up and two down.", "This is the lowest state found from 11 collinear starts. The list's distances and energies, per Mn, are from rougher runs with fewer k-points, on the structure relaxed from parallel spins. With the full k-points, and relaxed only where that promised a gain, this state lies 0.5 meV per Mn below parallel spins. Relaxing this order promised next to no gain, so its structure is the one to which the parallel start relaxed. The gap depends on the order: in r²SCAN+U and on the same k-points, another state, with a net moment of 4.0 μB per formula unit, has a gap that is 0.10 eV narrower. In the rougher runs, an opposed order at 0.0 meV per Mn has a gap in r²SCAN+U that is 0.19 eV wider than parallel spins'. The list leaves out further states, from −0.1 up.", "The electrons with a U may settle in several states, and this is the lowest that a search found in this cell."]}}